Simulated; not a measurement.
{"formula": "TiNbGa", "space_group": "P6_3/mmc", "property": "orbital make-up of the electronic states", "method": {"name": "r²SCAN, with Löwdin's projections of the states", "program": "our DFT code", "known_error": "In our tests on 61 crystals, our DFT code and VASP agreed within 0.05 eV on a centre and 1 point on a share nine times in ten, but another choice of orbitals often changes a share by 10 to 60% of itself, and typically moves a centre by 0.1 eV, or by 0.3 for an early metal's d and 0.7 for a metal's p."}, "notes": ["Our DFT code projects the states on free atoms' orbitals, made orthogonal by Löwdin's method, and our own script averages over energy, so counts and shares are approximate.", "A shell's centre is the mean energy of the middle 80% of its filled states, over all its element's atoms, and its marks are the means around their 10% and 90% points. Its count includes its share of the bonds, so a formally empty shell has one too.", "Energies are from the Fermi level, and states are counted down to −17 eV. A shell may have gaps between its marks, so its centre is a mean and needn't be a level. Weight in a distant band can pull a mark far out, and the centre too.", "Densities of states are of both spins, and are converged to about 5%, except beside narrow peaks and in dips. Those at the Fermi level are averaged over about 0.1 eV, so beside a steep edge they take in its tail.", "The rest of the states lies in shells that aren't named, such as most elements' outer s, or in no orbital, as between the atoms. Most metals' empty p shells aren't projected on, so their neighbours' counts and shares take in part of that weight."], "values": {"filled_shells": {"Ti 3d": {"electrons_per_atom": 2.9, "centre_eV": -1.6, "lower_mark_eV": -4.3, "upper_mark_eV": -0.5}, "Nb 4d": {"electrons_per_atom": 4.3, "centre_eV": -1.89, "lower_mark_eV": -4.6, "upper_mark_eV": -0.6}, "Ga 4s": {"electrons_per_atom": 1.1, "centre_eV": -7.0, "lower_mark_eV": -8.1, "upper_mark_eV": -4.3}, "Ga 4p": {"electrons_per_atom": 2.5, "centre_eV": -2.56, "lower_mark_eV": -4.7, "upper_mark_eV": -1.0}}, "states_at_the_fermi_level_per_eV_per_atom": 0.4, "mean_states_per_eV_per_atom_in_ranges_from_the_fermi_level": {"−1.5 to 0 eV": 0.88, "−0.3 to 0 eV": 0.34, "0 to 0.3 eV": 0.41, "0 to 1.5 eV": 0.75}, "shares_at_the_fermi_level_percent": {"Nb 4d": 49, "Ti 3d": 40, "Ga 4p": 6, "Ga 4s": 1, "the rest": 5}, "states_at_the_fermi_level_per_eV_per_atom_of_its_element": {"Ti 3d": 0.47, "Nb 4d": 0.59, "Ga 4s": 0.009, "Ga 4p": 0.073}}, "structure": {"cell": {"a": 4.564, "c": 5.404}, "sites": [["Ti", "2c", "1/3", "2/3", 0.25], ["Nb", "2a", 0, 0, 0], ["Ga", "2d", "1/3", "2/3", 0.75]], "relaxed_in": "r²SCAN", "starting_structure": "a calculated one from the Alexandria database"}, "ground_state": {"method": "r²SCAN", "program": "our DFT code", "energy_above_hull_meV_per_atom": 0, "magnetic_order": "none"}, "notes_on_the_results": {"notes": ["Within 1.5 eV of the Fermi level the density of states, per eV and atom and averaged over about 0.1 eV, is highest (1.31) at −0.80 eV. It stays above half of that from −2.12 to −0.43 eV, which reaches beyond those 1.5 eV. Within 1.5 eV of the Fermi level it is lowest (0.32) at −0.15 eV."]}, "run_times": {"this_property": ["Our DFT code, r²SCAN single point with density of states (6 atoms, 567 k-points, 3,468-point k-mesh for the density of states): 23 s on 4 vCPUs (AMD EPYC)."]}}